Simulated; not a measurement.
{"formula": "C22H26CdN8O6", "space_group": "P-1", "property": "refractive index and optical absorption", "method": {"name": "r²SCAN+rVV10 by independent particles, moved to HSE06's gap, without excitons, local fields, phonons or spin–orbit coupling", "program": "dft", "known_error": "In our tests on three crystals of molecules or rare-gas atoms the refractive index was 6 to 9% too high, partly because their relaxed cells are denser than the measured ones."}, "notes": ["Local fields, which are strong in a molecule or a molecular ion, would lower the index most along its bonds, and can halve the birefringence, though they hardly changed a carbonate's.", "The nitrate ion also absorbs light near 4.1 eV, by an excitation within the ion, which a band gap leaves out (in water at 303 nm: Holliman et al., 2017, Sci. Rep. 7, 11105).", "The onsets rest on HSE06's gap, which is too narrow in such crystals, and leave out excitons, which lower a real edge and so take back much of that error, or reverse it. In our two tests, that gap lay 0.3 and 0.4 eV above the measured edge of absorption.", "The remaining notes are on the crystal's structure and ground state.", "In a crystal of molecules, the gap in r²SCAN+rVV10 was typically 35 to 45% narrower than by G₀W₀ in our tests."], "structure": {"cell": {"a": 7.92, "b": 8.931, "c": 9.588, "alpha": 111.59, "beta": 112.72, "gamma": 93.4}, "sites": [["Cd", "1a", 0, 0, 0], ["C", "2i", 0.1057, 0.7357, 0.7119], ["C", "2i", 0.2359, 0.6182, 0.7005], ["C", "2i", 0.2512, 0.8566, 0.4593], ["C", "2i", 0.2683, 0.74, 0.9816], ["C", "2i", 0.2556, 0.7049, 0.3493], ["C", "2i", 0.3677, 0.8934, 0.1404], ["C", "2i", 0.3849, 0.6879, 0.8814], ["C", "2i", 0.4138, 0.6373, 0.3893], ["C", "2i", 0.4112, 0.9374, 0.6104], ["C", "2i", 0.43, 0.1301, 0.3471], ["C", "2i", 0.4279, 0.2822, 0.4586], ["O", "2i", 0.1307, 0.1182, 0.8626], ["O", "2i", 0.1481, 0.3756, 1.0134], ["O", "2i", 0.234, 0.3144, 0.8139], ["N", "2i", 0.0883, 0.7596, 0.8671], ["N", "2i", 0.1706, 0.2707, 0.8978], ["N", "2i", 0.2948, 0.0211, 0.1899], ["N", "2i", 0.4564, 0.087, 0.745], ["H", "2i", -0.016, 0.668, 0.8423], ["H", "2i", 0.033, 0.3098, 0.3939], ["H", "2i", 0.1692, 0.8551, 0.7259], ["H", "2i", 0.1298, 0.9096, 0.4277], ["H", "2i", 0.1356, 0.6373, 0.2287], ["H", "2i", 0.1616, 0.4927, 0.6634], ["H", "2i", 0.2348, 0.6397, 0.0135], ["H", "2i", 0.2943, 0.6162, 0.6139], ["H", "2i", 0.308, 0.3367, 0.4275], ["H", "2i", 0.3709, 0.1682, 0.7581], ["H", "2i", 0.4109, 0.5194, 0.2986], ["H", "2i", 0.4864, 0.796, 0.9095], ["H", "2i", 0.4606, 0.5975, 0.911]], "relaxed_in": "r²SCAN+rVV10", "starting_structure": "a measured one from the Crystallography Open Database"}, "values": {"refractive_index_at_long_wavelengths": 1.75, "electronic_permittivity": 3.05, "refractive_index_at_589_nm": 1.78, "refractive_index_at_589_nm_by_polarisation": {"at 34° from c": 1.62, "at 37° from a": 1.78, "at 54° from b": 1.93}, "birefringence_at_long_wavelengths": 0.278, "birefringence_at_589_nm": 0.315, "abbe_number": 27, "onset_of_direct_absorption_at_1_per_μm_eV": 4.83, "onset_above_band_gap_eV": 0.38, "onset_of_direct_absorption_at_10_per_μm_eV": 5.09, "direct_absorption_at_589_nm_per_μm": 0, "efficiency_of_an_ideal_solar_cell_0.5_μm_thick_by_direct_absorption_percent": 0.0}, "ground_state": {"method": "r²SCAN+rVV10", "program": "dft", "energy_above_hull_meV_per_atom": 274, "magnetic_order": "none"}, "notes_on_the_results": {"notes": ["Every transition is moved up by 0.89 eV, which makes the least direct gap 4.46 eV, as in HSE06. That is also its band gap, to within 0.02 eV.", "The transition across r²SCAN+rVV10's least direct gap, at Γ, is forbidden or nearly so: its Kane energy 2|p|²/m is under 0.01 eV. The first transition at that point whose mean Kane energy is 1 eV or more lies 0.74 eV higher.", "Direct absorption that is under 1 per μm, but can still matter in a thick piece, begins at the least direct gap of 4.46 eV.", "Some polarisation reaches 1 per μm at 4.51 eV, and at 5.16 eV all of them do, a spread of 0.65 eV. The first polarisation lies at 48° from c and the last at 34° from c, 75° apart. In between, the strongest absorption falls back to 0.50 per μm, at 4.70 eV.", "Up to 11 eV, the mean ε₂, smoothed by 0.1 eV, has peaks of 4.9 at 5.3 eV, 6.5 at 6.4 eV, 0.99 at 8.1 eV and 1.7 at 8.9 eV.", "The remaining notes are on the crystal's structure and ground state.", "Its volume ends 7% smaller than in the measured structure from which it began. The calculation leaves out thermal and zero-point expansion."]}, "run_times": {"this_property": ["HSE06 single point with band energies (63 atoms, 12 k-points, bands at 6 k-points): 26 s on 16 vCPUs (AMD EPYC).", "r²SCAN+rVV10 single point with independent-particle optics (63 atoms, 36 k-points, 248 bands, k·p interpolation between the k-points): 80 s on 16 vCPUs (Intel Xeon).", "r²SCAN+rVV10 single point with independent-particle optics (63 atoms, 36 k-points, 1 k-point for the optics, 92 empty bands): 73 s on 16 vCPUs (Intel Xeon).", "Together these used 48 vCPU-minutes."]}}